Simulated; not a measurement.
{"formula": "SrSn", "space_group": "Cmcm", "property": "Mössbauer parameters", "of": {"nucleus": "119Sn"}, "method": {"name": "r²SCAN", "program": "dft", "known_error": "In our tests its isomer shifts missed 27 measured ones by 0.12 mm/s on average, and its splittings were typically a quarter off, and too large for tin(II)."}, "notes": ["The parameters are for atoms at rest. The splitting has the sign of eQVzz, for the excited nucleus's tabulated quadrupole moment Q of −132 mb (Stone, IAEA, INDC(NDS)-0833, 2021).", "The isomer shift is against CaSnO₃ or SnO₂, from the density at the nucleus by a straight line that is fitted to measured shifts. How well it ranks similar crystals hasn't been tested.", "Spin–orbit coupling is left out, which can move the gradients at and beside Sn. In our tests it moved some heavy elements' by next to nothing, and Bi's in Bi₂Se₃ by over half."], "structure": {"cell": {"a": 5.095, "b": 12.083, "c": 4.533}, "sites": [["Sr", "4c", 0, 0.135, 0.25], ["Sn", "4c", 0, 0.4212, 0.25]], "relaxed_in": "r²SCAN", "starting_structure": "a measured one from the Crystallography Open Database"}, "values": {"sites": {"Sn": {"isomer_shift_mm_per_s": 1.98, "quadrupole_splitting_mm_per_s": 1.69, "Vzz_1e21_V_per_m2": -19.4, "asymmetry": 0.53, "Vzz_axis": "along a"}}}, "ground_state": {"method": "r²SCAN", "program": "dft", "energy_above_hull_meV_per_atom": 0, "magnetic_order": "none"}, "notes_on_the_results": {"notes": ["By Löwdin's projections, Sn's valence shell holds 1.35 s and 2.99 p electrons, of which the p orbital along the axis of Vzz holds 1.21 electrons, and the two across it 0.89 each on average. These counts move charge from anions to cations, so they compare only between sites with like neighbours, and to about 0.03 electron. They can explain a change of tens of percent in a gradient, but no smaller one. In a few test crystals an s electron was worth about +3.6 mm/s of shift, and a p electron −0.4."]}, "run_times": {"this_property": ["r²SCAN single point with electric field gradients, 2 runs (4 atoms): 6 s (2,816 k-points) and 11 s (7,448 k-points) on 16 vCPUs (AMD EPYC).", "r²SCAN single point (4 atoms, 1,600 k-points): 11 s on 4 vCPUs (AMD EPYC).", "Together these used 5.3 vCPU-minutes."]}}